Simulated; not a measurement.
{"formula": "Ra4TeI5", "space_group": "Immm", "property": "optical response and colour of a metal", "method": {"name": "r²SCAN+rVV10", "program": "dft", "known_error": "In our tests on 21 metals, its reflectance near 633 nm missed the measured one by 4 percentage points in the median, but by 19 to 28 in copper, TiN and AuAl₂, and in an earlier test by 38 in VN."}, "notes": ["The spectrum is that of independent particles, without local fields or spin–orbit coupling. The free electrons' damping isn't calculated, but taken as 0.1 eV. The transitions between bands are smeared by 0.1 eV, and their lifetimes, which would smooth peaks and dips, are left out.", "A reflectance is a flat surface's at normal incidence, and the colour is that of its mirror reflection in daylight. They and ε are means over polarisations. The film is free-standing and has that mean ε, and the sunlight is AM1.5G. The sphere is far smaller than the wavelength, and a value for a range is a mean over photon energy.", "The lowest plasmon is taken as the first energy at which ε₁ rises through zero with an ε₂ under 2, or under 5 if that zero is sharp. The strongest peak of energy loss can lie far higher.", "The remaining notes are on the crystal's structure and ground state.", "Nearly all the compounds of Ra from which the hull is built are copies of like elements' compounds, so a missing competing phase is likelier than usual."], "structure": {"cell": {"a": 5.335, "b": 9.283, "c": 20.328}, "sites": [["Ra", "4g", 0, 0.2543, 0], ["Ra", "4i", 0, 0, 0.3194], ["Te", "2c", 0.5, 0.5, 0], ["I", "2b", 0, 0.5, 0.5], ["I", "8l", 0, 0.2369, 0.1724]], "relaxed_in": "r²SCAN+rVV10", "starting_structure": "a guess, made by putting other elements into another crystal's structure, with its cell estimated from like compounds, by learned potentials and a fit to DFT's volumes"}, "values": {"unscreened_plasma_energy_of_free_electrons_eV": 1.67, "least_unscreened_plasma_energy_over_polarisations_eV": 0.57, "polarisation_of_plasmon_and_onset": "along a", "lowest_plasmon_eV": 0.96, "interband_onset_eV": 1.08, "width_of_clear_window_above_plasmon_eV": 0.12, "reflectance_percent": {"450 nm": 11, "550 nm": 8, "633 nm": 6, "650 nm": 6}, "permittivity_at_633_nm": {"ε1": 2.7, "ε2": 0.33}, "interband_ε2": {"0.5 eV": 0.51, "0.75 eV": 1.6, "1 eV": 6.3, "1.25 eV": 1.5, "1.5 eV": 0.65, "2 eV": 0.27, "3 eV": 0.17, "5 eV": 2.8}, "colour_CIELAB": {"L*": 34, "a*": -2, "b*": -7, "C*": 8}, "sunlight_absorbed_by_an_opaque_piece_percent": 83, "daylight_through_a_10_nm_film_percent": 95, "width_of_hyperbolic_range_eV": 0.59, "absorption_of_a_small_sphere_in_water_um2_per_um3": {"400 to 700 nm": 1.4, "700 to 1350 nm": 8.1}, "mean_interband_ε2_from_800_to_2500_nm": 2.4}, "ground_state": {"method": "r²SCAN+rVV10", "program": "dft", "energy_above_hull_meV_per_atom": 87, "magnetic_order": "none"}, "notes_on_the_results": {"notes": ["The free electrons' plasma energy is 1.67 eV (2.1 along a, 1.9 along b and 0.6 along c). The plasmon is given for light polarised along a, where the crystal conducts best. With the transitions between bands, the lowest plasmon lies at 0.96 eV, where that polarisation's ε₁ rises through zero and ε₂, with the free electrons' part, is 0.91. By axis, the lowest plasmons are: 0.96 eV along a, 0.86 eV along b and 1.43 eV (a zero at 0.17 eV is too damped) along c.", "Up to 8 eV, the mean ε₂ of the transitions between bands has local peaks of 6.9 at 1.0 eV and 6.3 at 6.3 eV. For light polarised along a, the ε₂ of the transitions between bands first reaches 1 at 1.08 eV. It stays under 1 from the plasmon up to 1.08 eV, which is a clear window of 0.12 eV.", "Between 0.5 and 5 eV, a small sphere of it in water absorbs with its most prominent peak at 1.29 eV, where its cross-section for each volume is 65 μm² per μm³ and ε is −3.3 + 0.69i for the polarisation that absorbs most. The sphere's plasmon needs ε₁ near −3.5 and a small ε₂.", "From 0.3 eV, the lowest energy that is looked at, to 0.89 eV the crystal is hyperbolic: ε₁ is negative for one polarisation and positive for another, and in both larger in size than ε₂. The loss matters least at 0.68 eV, where ε is −5.3 + 1.6i along a, −2.7 + 1.8i along b and 12 + 2.2i along c. Its upper end is set by the negative ε₁, and just beyond it ε is −0.79 + 0.83i along a. The next widest such range is from 1.17 to 1.41 eV.", "The remaining notes are on the crystal's structure and ground state.", "The crystal's relaxation began in space group C2/m with 10 atoms in the primitive cell, and ended within 0.03 Å of the higher symmetry of space group Immm."]}, "run_times": {"this_property": ["r²SCAN+rVV10 single point with independent-particle optics (10 atoms, 135 k-points, 149 empty bands, k·p interpolation between the k-points): 2.7 h on 16 vCPUs (Intel Xeon)."]}}